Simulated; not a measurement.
{"formula": "Sc5Rh", "space_group": "C2/m", "property": "magnetic moments under pressure", "method": {"name": "r²SCAN, from cells of slightly less and more volume with the shape and atoms relaxed, at 0 K", "program": "dft", "known_error": "In our tests of r²SCAN on three strongly magnetic metals, the net moment's fall with pressure was within 12% of the measured one in two of them, but three times too small in YFe₂, and in 29 crystals whose d ln m/d ln V was 1 or more, another meta-GGA found no magnetic order in half, and typically differed by a factor of two in the rest."}, "caution": "The crystal's structure or ground state is in some doubt; see the notes after the results.", "structure": {"cell": {"a": 11.108, "b": 3.377, "c": 7.592, "beta": 111.1}, "sites": [["Sc", "2a", 0, 0, 0], ["Sc", "4i", 0.3304, 0, 0.2005], ["Sc", "4i", 0.3649, 0, 0.629], ["Rh", "2c", 0, 0, 0.5]], "relaxed_in": "r²SCAN", "starting_structure": "a calculated one from the Alexandria database"}, "values": {"log_moment_slope_with_log_volume": 0.46, "hydrostatic_bulk_modulus_GPa": 67.6}, "ground_state": {"method": "r²SCAN", "program": "dft", "energy_above_hull_meV_per_atom": 58, "magnetic_order": "antiferromagnetic"}, "notes_on_the_results": {"notes": ["With 2% less and more volume (steps of 0.02 in ln V), and the shape and atoms relaxed, in the same magnetic order, the pressure changes by +1.40 and −1.30 GPa, which is a bulk modulus of 67.6 GPa. Each 1% of volume changes a by 0.32%, b by 0.26% and c by 0.41%, and the angles too.", "The integral of the spin density's size, which is 0.40 μB per atom, changes by −0.86% when squeezed and by +0.98% when stretched, so d ln m/d ln V is 0.46.", "The remaining notes are on the crystal's structure and ground state.", "DFT often gives a metal weak moments that the real one lacks, so this one's may not be real."]}, "run_times": {"this_property": ["r²SCAN relaxation in a fixed cell, 7 runs (12 atoms, 405 k-points, spin-polarised): from 59 s (2 steps) to 2.3 min (4 steps) on 16 vCPUs (AMD EPYC), summing to 11 min."]}}